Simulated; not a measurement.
{"formula": "SrIn", "space_group": "Fdd2", "property": "electron–phonon coupling and superconductivity", "method": {"name": "An attempt at harmonic phonons and their coupling to the electrons by linear response in r²SCAN, without spin–orbit coupling, and then at the isotropic Eliashberg equations, with an assumed μ* of 0.13, the conventional value (arXiv:cond-mat/9604124), which we take at the phonons' root mean square energy", "program": "dft", "known_error": "In our tests on 39 superconductors it gave 0.3 to 5.5 times the measured transition temperature, and typically 1.3 times, on 20 its λ was typically 1.5 times the value inferred from experiment, and a few metals that hardly superconduct, or don't, got transitions of up to 12 K. Those runs had passed the checks that this one failed."}, "notes": ["The DFT code relaxed the crystal again in r²SCAN, where its volume is the same. Linear response gave its harmonic phonons and their coupling to the electrons, on a mesh that stands for a supercell 18 Å wide. The electrons' smearing of 0.4 eV, with which the phonons were calculated, can hide a weak charge-density wave. For the sums over the Fermi surface, the phonons and their coupling were interpolated onto a much denser mesh."], "caution": "Some of these results are doubtful; see the notes after them.", "structure": {"cell": {"a": 10.087, "b": 25.97, "c": 8.411}, "sites": [["Sr", "16b", 0.101, 0.0701, 0], ["Sr", "16b", 0.1047, 0.3266, 0.7647], ["In", "16b", 0.1193, 0.2129, 0.962], ["In", "16b", 0.1247, 0.4648, 0.8014]], "relaxed_in": "r²SCAN", "starting_structure": "a calculated one from the Materials Project"}, "values": {"electron_phonon_coupling_lambda": null, "superconducting_temperature_K": null}, "ground_state": {"method": "r²SCAN", "program": "dft", "energy_above_hull_meV_per_atom": 0, "magnetic_order": "none"}, "notes_on_the_results": {"notes": ["No value is given. It is a semimetal or a poor metal, with a plasma energy of 0.9 eV in r²SCAN, whose few carriers depend too much on the functional and the mesh.", "The run's numbers follow all the same. They may be far off.", "Coupling: λ = 0.17, with 0.17 states per eV per atom at r²SCAN's Fermi level. The phonons that couple have a logarithmic mean of 7.7 meV and a root mean square of 9.7 meV, so λ⟨ω²⟩ = 16 meV². That product goes inversely as the mass of the atoms that move, so it weighs light atoms most, and compares the strength of scattering only between crystals of like masses. The highest phonon is 17.7 meV.", "Phonons under 8.9 meV give half of λ. By wavevector, the 11% of the zone that couples most strongly gives half. The three lowest of the 48 branches give 17%. By the atoms that move, Sr gives 0.08 and In gives 0.09.", "Transition: the isotropic Eliashberg equations give none down to 0.1 K with an assumed repulsion of μ* = 0.13, or even 0.10.", "The coupling makes the electrons 1 + λ = 1.17 times as heavy, and with that their heat capacity over the temperature is γ = 0.97 mJ/(mol K²) per formula unit. The bands alone give a plasma energy of E = 0.9 eV and a Fermi speed of v = 0.24 × 10⁶ m/s, in the mean over directions. With no isotropic transition, no gap, penetration depth or coherence length is given.", "With an eighth of the points on the mesh for the Fermi surface, λ comes out 9% higher. That is usually mostly the coarser mesh's own error, and no error bar. The full mesh's density of states is within 3% of the converged one. The phonons' own mesh wasn't refined. The phonons were calculated directly at none of the wavevectors that would double the primitive cell, so an instability there could be missed.", "The remaining notes are on the crystal's structure and ground state.", "The ground state's bands, in r²SCAN, touch or overlap only slightly, and that functional can close a real gap."]}, "run_times": {"this_property": ["r²SCAN single point, 2 runs (16 atoms): 15 s (25 k-points) and 61 s (189 k-points) on 4 vCPUs.", "r²SCAN relaxation (16 atoms, 72 k-points, 2 steps): 32 s on 4 vCPUs (Intel Xeon 6975P-C).", "r²SCAN DFPT electron–phonon coupling with its ground state, Boltzmann resistivity and Eliashberg equations (16 atoms, 72 k-points, 9-point q-mesh, 1,944-point fine k- and q-mesh): 4.5 h on 60 vCPUs (AMD EPYC).", "Together these used 269 vCPU-hours."]}}